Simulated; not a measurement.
{"formula": "C3H4BN2Cl3", "space_group": "P-1", "property": "point defect", "of": {"defect": "H vacancy", "site": ["H", "2i", 0.4476, 0.7313, 0.8589]}, "method": {"name": "r²SCAN+rVV10 supercell at one k-point, searched from several starting structures in PBEsol, corrected for its size, and set against HSE06's band edges", "program": "VASP 6.6.1, with our DFT code for the band edges and the permittivity, and pydefect 0.10.1 for the correction"}, "notes": ["The remaining notes are on the crystal's structure and ground state.", "In a crystal of molecules, the gap in r²SCAN+rVV10 was typically 35 to 45% narrower than by G₀W₀ in our tests."], "caution": "Some of these results are doubtful; see the notes after them.", "values": {"host_band_gap_eV": 5.69, "stable_charges": [1, 0, -1], "further_charges_may_be_stable": true, "transition_levels": [{"charges": "+1/0", "above_valence_band_eV": 2.04, "below_conduction_band_eV": 3.65}, {"charges": "0/-1", "above_valence_band_eV": 2.69, "below_conduction_band_eV": 3.0}], "formation_energy_with_fermi_level_at_valence_band_top_eV": {"+1": 0.18, "0": 2.22, "-1": 4.91}, "formation_energy_with_fermi_level_in_mid_gap_eV": 2.06, "growth_for_these_energies": {"chemical_potentials_from_elements_at_0_K_eV": {"H": -0.88}, "in_equilibrium_with": ["the phases into which the crystal would decompose, in its place", "solid BN from the Materials Project", "solid NH₄Cl from the Materials Project", "solid BNH₃Cl₃ (structure by analogy)"]}, "unpaired_electrons": {"+1": 0, "0": 1, "-1": 0}, "capture_of_a_carrier": {"charge_before": 0, "captures": "electron", "zero_phonon_line_eV": 3.0, "relaxation_energy_eV": 0.78, "mean_phonon_energy_meV": 109, "huang_rhys_factor": null, "classical_barrier_to_nonradiative_capture_eV": 1.59, "emission_peak_if_radiative_eV": 2.22, "emission_width_at_300_K_eV": 0.7}}, "structure": {"cell": {"a": 5.986, "b": 7.166, "c": 8.467, "alpha": 84.48, "beta": 80.77, "gamma": 71.25}, "sites": [["C", "2i", 0.0252, 0.1388, 0.3188], ["C", "2i", 0.0538, 0.6624, 0.6693], ["C", "2i", 0.3006, 0.74, 0.7969], ["H", "2i", 0.0198, 0.4324, 0.382], ["H", "2i", 0.1263, 0.0414, 0.7898], ["H", "2i", 0.1768, 0.0269, 0.3588], ["H", "2i", 0.4476, 0.7313, 0.8589], ["B", "2i", 0.402, 0.3688, 0.7608], ["N", "2i", 0.1318, 0.9051, 0.7619], ["N", "2i", 0.2573, 0.5884, 0.7419], ["Cl", "2i", 0.2551, 0.251, 0.9363], ["Cl", "2i", 0.2942, 0.6513, 0.2042], ["Cl", "2i", 0.4097, 0.2437, 0.5769]], "relaxed_in": "r²SCAN+rVV10", "starting_structure": "a measured one from the Crystallography Open Database"}, "ground_state": {"method": "r²SCAN+rVV10", "program": "our DFT code", "energy_above_hull_meV_per_atom": 143, "magnetic_order": "none"}, "notes_on_the_results": {"notes": ["Charges from +3 to −1 were calculated, in a supercell of 78 atoms whose images lie 10.6 Å apart. There, at one mean-value k-point, away from Γ, VASP relaxed twelve defect structures with PBEsol, and then, with r²SCAN+rVV10, the best at each charge that the defect held. A relaxation stops, often at its first step in the second functional, once it is predicted to gain under 4 meV more in the first or 8 meV in the second, and that gain is counted. One that runs out of steps may have up to 50 meV left. The size correction (after Kumagai and Oba) uses a static permittivity of 3.2 to 4.1 by axis. Of two sites it is on the one that is lowest at a charge of +1, by 2.04 eV in PBEsol. Its other charges were started only there, and on another site its levels may differ. Of the four sites that H has, only three were calculated.", "Aligned by the mean electrostatic potential, HSE06's valence-band top lies 0.47 eV below r²SCAN+rVV10's, and its conduction-band bottom 0.45 eV above r²SCAN+rVV10's, whose gap is 4.78 eV with the supercell's settings. Unless it is said below, a deep level stays put while those edges move, so its depth changes by that edge's shift.", "At a charge of +1, one Cl atom nearby moves 1.3 Å towards the site, and then has 1 C at 1.66 Å. At a charge of 0, with one unpaired electron and 83% of the atoms' spin on one C, its nearest C (at first 1.08 Å away) moves about 0.05 Å inwards. At a charge of −1, its nearest C (at first 1.08 Å away) moves about 0.1 Å inwards.", "By these energies the crystal can't form from Cl₂, H₂ and N₂ at 1000 K and 1 bar (−1.20 eV for Cl, −0.71 eV for H and −1.03 eV for N), so, of the growths that its competing phases allow, the one that needs the least of those gases is taken, whether or not it is the best. These energies put the crystal 141 meV per atom above its competing phases of other formulas, so it is taken as level with them, which narrows the chemical potentials' range or fixes them.", "At a charge of 0 the defect can capture an electron from the conduction-band bottom, which frees 3.00 eV. The atoms then move, by 3.7 amu^½ Å in mass-weighted distance, and give 0.78 eV to phonons, so the emission peaks at 2.22 eV. Of that relaxation, 0.17 eV is the correction for the cell's size, mostly for the ions' polarisation beyond it. The motion and its forces are only those within the cell. By the forces that set off that motion, the phonons' mean energy is 109 meV, and so the Huang–Rhys factor is 7.2. That makes the band 0.69 eV wide at half its height in the cold, and 0.70 eV at 300 K. The two states' parabolas cross 1.6 eV up, which is the classical barrier to capture without light. Any error in HSE06's gap passes into these energies. Stiff modes rule the phonons' mean energy, and far softer ones the atoms' motion, so that Huang–Rhys factor can't be trusted. The electron is taken from its band's edge, though by this method it first traps itself in this crystal, by 0.63 eV, which would lower the zero-phonon line by as much. In our tests in GaN, this method's emission peaks were 0.15 to 0.9 eV too low.", "It didn't settle on every site, so a lower one may have been missed.", "A separate search, for the crystal's doping limits, found this defect lower, with a formation energy at the valence-band top of 3.70 eV at a charge of −1, though perhaps on another site. So a stable charge or a level may be missing or wrong here.", "With the Fermi level less than 0.78 eV below the conduction-band bottom its energy is below zero, so it would form until it had pushed the Fermi level back. No growth is in equilibrium with so unstable a crystal. Its own atoms' chemical potentials are on average 0.14 eV higher than those that are used, and one element's may be many times that, which would shift the formation energies, but not the levels.", "Only the nearest neighbours are listed, so longer bonds may be left out. HSE06 often makes so wide a gap too narrow, by a few tenths of an eV or, in the widest, by over 2 eV, so levels may lie further from one edge or both than is given, and one just inside the true gap may be missed. The edges' error also passes into the formation energies of charged states, and of those with a shallow or localised carrier."], "on_the_method": {"known_error": "This sort of defect wasn't checked systematically, but donors' levels deeper than 0.1 eV were 0.4 eV from measured ones on average, and anion vacancies' 0.6 eV; formation energies were 0.5 eV off for Schottky and Frenkel pairs, nearly all in halides, and a like calculation of neutral oxygen vacancies was 0.8 eV off."}}, "run_times": {"this_property": ["Our DFT code, r²SCAN single point (26 atoms, 32 k-points): 13 s on 4 vCPUs (AMD EPYC).", "Our DFT code, r²SCAN single point (26 atoms, 140 k-points): 17 s on 16 vCPUs (AMD EPYC).", "Our DFT code, r²SCAN single point with band energies, 4 runs (26 atoms): from 7 s (32 k-points, bands at 31 k-points) to 13 s (32 k-points, bands at 131 k-points) on 16 vCPUs, summing to 38 s.", "Our DFT code, HSE06 single point with band energies (26 atoms, 18 k-points, bands at 2 k-points): 1.8 min on 16 vCPUs (Intel Xeon).", "Our DFT code, r²SCAN DFPT Γ-point phonons, permittivity and Born charges with their ground state (26 atoms, 32 k-points, further k-points of its own for the field's response): 63 s on 16 vCPUs (Intel Xeon).", "pydefect, finite-size charge corrections, 14 runs: 2 to 3 s each on 4 vCPUs, summing to 31 s.", "Its runs, timed or not, include those on the perfect crystal, and any on an element, but not those behind its hull of competing phases."]}}